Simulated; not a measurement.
{"formula": "Pr3Ni4Ge4", "space_group": "Immm", "property": "phonon-limited electrical resistivity", "method": {"name": "Harmonic phonons and their coupling to the electrons by linear response in r²SCAN, without spin–orbit coupling, and then the Boltzmann equation, whose result our own script scales to the converged plasma energy", "program": "our DFT code", "known_error": "In our tests it gave 0.35 to 1.6 times the measured resistivities of 37 compounds, and typically 0.85 times, but no crystal in those tests has 4f moments."}, "notes": ["The mesh of phonons stands for a supercell 12 Å wide. The electrons' smearing of 0.4 eV, with which the phonons were calculated, can hide a weak charge-density wave. For the sums over the Fermi surface, the phonons and their coupling were interpolated onto a much denser mesh.", "The resistivity that is given without an axis is the inverse of the conductivity's mean over directions, the mean free path is a mean too, and the plasma energy a root mean square.", "Spin fluctuations are left out, and if they are strong here they would add to the resistivity. The 4f moments of Pr, which would scatter the carriers too, are left out.", "In our tests on 20 superconductors, λ in r²SCAN was typically 1.5 times the value inferred from experiment.", "The remaining notes are on the crystal's structure and ground state.", "Pr is calculated as trivalent, with its 4f electrons held in the core, so their moment and levels are left out. Its PAW file is pslibrary's, regenerated with an added f projector that was set by agreement with VASP."], "caution": "Some of these results are doubtful; see the notes after them.", "structure": {"cell": {"a": 4.124, "b": 4.183, "c": 23.999}, "sites": [["Pr", "2a", 0, 0, 0], ["Pr", "4j", 0.5, 0, 0.1485], ["Ni", "4i", 0, 0, 0.4504], ["Ni", "4j", 0.5, 0, 0.2996], ["Ge", "4i", 0, 0, 0.25], ["Ge", "4j", 0.5, 0, 0.4002]], "relaxed_in": "r²SCAN", "starting_structure": "a calculated one from the Materials Project"}, "values": {"resistivity_300K_microohm_cm": 53, "resistivity_by_axis_300K_microohm_cm": {"a": 38, "b": 52, "c": 89}, "resistivity_rise_300K_percent_per_K": 0.35, "resistivity_77K_microohm_cm": 9.7, "resistivity_of_8nm_wire_along_best_of_three_axes_300K_microohm_cm": 47, "current_weighted_mean_free_path_300K_nm": 3.2, "drude_lifetime_300K_fs": 6.9, "electronic_thermal_conductivity_by_wiedemann_franz_300K_W_per_m_K": 14, "plasma_energy_eV": 3.7, "plasma_energy_by_axis_eV": {"a": 4.2, "b": 3.8, "c": 2.8}, "root_mean_square_fermi_speed_1e6_m_per_s": 0.36, "states_of_both_spins_at_fermi_level_per_eV_per_atom": 0.75, "electron_phonon_coupling_lambda": 0.65, "transport_electron_phonon_coupling": 0.66, "phonon_energy_below_which_half_of_the_transport_coupling_lies_meV": 13, "phonon_energy_below_which_half_of_the_resistivity_at_77K_lies_meV": 12}, "ground_state": {"method": "r²SCAN", "program": "our DFT code", "energy_above_hull_meV_per_atom": 67, "magnetic_order_without_4f_moments": "none"}, "notes_on_the_results": {"notes": ["In μΩ cm, the resistivity is 1207 times the transport coupling, λ_tr, over the square of the plasma energy in eV, times 0.97 for how fully 300 K excites the phonons, and times 0.92 for the rest: the current favours the states that scatter least, and the bands change within kT of the Fermi level. The rise with temperature and the value at 77 K are by Ziman's formula, which at 77 K lay 10 to 80% above the full Boltzmann equation in our tests.", "The wire is a square one along a, the best of three directions at right angles, whose walls scatter every electron diffusely. Wires in other directions may differ: in our two tests on cubic metals, they gave up to 7% more in NiAl, and about twice as much in ReO₃.", "The mean free path isn't scaled to the converged plasma energy, and its convergence with the mesh for the Fermi surface wasn't checked. With an eighth of the points on the mesh for the Fermi surface, the resistivity comes out within 1%, and the wire's differs by under 1%. The full mesh's density of states is within 3% of the converged one. The phonons' own mesh wasn't refined. The phonons were calculated directly at none of the wavevectors that would double the primitive cell, so an instability there could be missed.", "The remaining notes are on the crystal's structure and ground state.", "The crystal lies 67 meV per atom above another structure of this formula, one from the Materials Project in space group Immm too but with its atoms arranged differently."]}, "run_times": {"this_property": ["Our DFT code, r²SCAN single point, 2 runs (11 atoms): 13 s (49 k-points) and 45 s (384 k-points) on 4 vCPUs (Intel Xeon).", "Our DFT code, r²SCAN relaxation (11 atoms, 200 k-points, 4 steps): 23 s on 16 vCPUs (Intel Xeon).", "Our DFT code, r²SCAN DFPT electron–phonon coupling with its ground state, Boltzmann resistivity and Eliashberg equations (11 atoms, 243 k-points, 9-point q-mesh, 4,608-point fine k- and q-mesh): 1.9 h on 60 vCPUs (Intel Xeon).", "Together these used 113 vCPU-hours."]}}